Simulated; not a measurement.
{"formula": "CuSc5Se8", "space_group": "F-43m", "property": "effective masses", "method": {"name": "r²SCAN without spin–orbit coupling or phonons, as the bare bands' conductivity masses, averaged over each edge's carriers at 300 K", "program": "The DFT code and BoltzTraP2 26.3.1", "known_error": "In our tests against HSE06 with spin–orbit coupling, r²SCAN's mean masses were 8% off for the electrons of 12 semiconductors and 13% off for the holes of nine, which were mostly too light."}, "notes": ["The distance to the next band is the least at one k-point, among the states within 0.1 eV of the edge.", "Spin–orbit coupling splits a degenerate valence top, and in our tests on nine cubic crystals made the holes' density-of-states mass 1.8 times lighter.", "The remaining notes are on the crystal's structure and ground state.", "r²SCAN puts Cu's and Ag's filled d levels too high, so such a compound's gap is typically 0.6 to 1.1 eV too narrow, and can close."], "values": {"electron_mass_mₑ": 0.78, "electron_density_of_states_mass_mₑ": 0.88, "effective_density_of_conduction_states_at_300_K_per_cm3": 2.1e+19, "conduction_bottom_at": "Γ", "distance_to_the_next_conduction_band_eV": 0.04, "hole_mass_mₑ": 1.7, "hole_density_of_states_mass_mₑ": 4.2, "effective_density_of_valence_states_at_300_K_per_cm3": 2.2e+20, "valence_top_at": "Γ", "distance_to_the_next_valence_band_eV": 0.0}, "structure": {"cell": {"a": 11.087}, "sites": [["Cu", "4a", 0, 0, 0], ["Sc", "4c", 0.25, 0.25, 0.25], ["Sc", "16e", 0.6307, 0.6307, 0.6307], ["Se", "16e", 0.3832, 0.3832, 0.3832], ["Se", "16e", 0.8719, 0.8719, 0.8719]], "relaxed_in": "r²SCAN", "starting_structure": "a calculated one from the Alexandria database"}, "ground_state": {"method": "r²SCAN", "program": "dft", "energy_above_hull_meV_per_atom": 49, "magnetic_order": "none"}, "notes_on_the_results": {"notes": ["Three bands meet at the valence top."]}, "run_times": {"this_property": ["r²SCAN single point with band energies, 2 runs (14 atoms, 3×3×3 k-mesh): 11 s (bands at 6 k-points) and 19 s (bands at 16 k-points) on 4 vCPUs (AMD EPYC).", "r²SCAN single point with band energies, 4 runs (14 atoms, 3×3×3 k-mesh): from 22 s (bands at 81 k-points) to 43 s (bands at 320 k-points) on 16 vCPUs (AMD EPYC), summing to 2.1 min.", "BoltzTraP2, band interpolation and Boltzmann transport (14 atoms, 6 bands, 167 irreducible k-points): 9 s on 4 vCPUs (AMD EPYC).", "Together these used 36 vCPU-minutes."]}}